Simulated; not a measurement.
{"material": "R-3 Pd₂₀Te₇(11-20) on P4/nmm ZrS(001)", "family": "joints between two conductors", "design": {"substrate": "ZrS", "film": "Pd20Te7", "fit": 1}, "method": "One abrupt interface between two stoichiometric slabs in vacuum, at 0 K, with the film strained to the substrate. Indices are on the axes of each space group's standard setting. Each crystal was relaxed beforehand in r²SCAN+rVV10 in VASP. The learned potential PET-MAD ranked its faces and endings, and with D3 chose the arrangement, and but for magnetic metals and some other magnets set the film's thinning and inner displacements and each slab's far face, which DFT holds as they are. r²SCAN+rVV10 in our DFT code (PAW, 480 eV, dipole correction) relaxed up to 6 Å on each side of the interface, and the same atoms of each slab alone, for up to three pairs of endings. The values are those of the pair with the highest work of separation less the cost of its two cuts, which is the potential's less what the bare slabs gain in DFT.", "check_against_measurements": {"summary": "The works were compared with published values for 30 pairs. The 6 pairs of solid elements, whose values rest on estimated surface energies, were 0.27 J/m² off (root mean square), but the 24 of a metal on a carbide, nitride or boride, mostly measured as liquid drops and then raised by 28% (the median by which the solid metals' calculated surface energies exceed their liquids' measured surface tensions), were 1.3 J/m² too high on average, and their differences hardly beat predicting none (1.15 against 1.26 J/m²). The work functions of 41 faces, nearly all of elements, were 0.31 eV off, and 0.11 eV too low on average. Works between other compounds, and the distance, are unchecked. About a fifth of the library was added after this comparison: most of its magnets, ordered alloys and semimetals, every crystal of over 24 atoms, and those with Pr, Nd or a noble gas.", "properties": {"work of separation": {"bar": "missed, with an error in a change of 1.18 J/m², against a bar of 0.45 and 1.44 for predicting no change", "least_change_taken_as_resolved": "1.45 J/m²"}, "contact potential": {"bar": "missed, with an error in a change of 0.41 eV, against a bar of 0.30 and 0.82 for predicting no change", "least_change_taken_as_resolved": "0.45 eV"}}}, "warnings": ["Only those faces of Pd₂₀Te₇ that have small cells were tried, so it may have one of lower energy.", "Nothing tests how far the two crystals would react in time, or whether this interface could be grown. Other faces, endings or oxygen contents can give very different values."], "caution": "Some of these results are doubtful; see the notes after them.", "substrate": {"formula": "ZrS", "space_group": "P4/nmm", "lattice_lengths_A": [3.592, 3.592, 5.526], "face": "(001)", "cells_in_the_ending": 1, "outer_planes_before_relaxing": "S, Zr at 0.6 Å, Zr at 2.7 Å", "on_the_relaxed_bare_face": "each element's outermost atom lies at a depth of 0.0 Å for S and 0.7 Å for Zr", "bare_work_function_eV": 3.37}, "film": {"formula": "Pd20Te7", "space_group": "R-3", "lattice_lengths_A": [11.879, 11.879, 11.262], "face": "(11-20)", "cells_in_the_ending": 1, "outer_planes_before_relaxing": "Pd₂Te, Pd₃ at 0.6 Å, PdTe at 0.9 Å, Pd at 1.2 Å", "on_the_relaxed_bare_face": "each element's outermost atom lies at a depth of 0.0 Å for Te and 0.5 Å for Pd", "note": "The lattice lengths are the unstrained crystal's, and the bare levels the strained film's.", "bare_work_function_eV": 4.78}, "fit": "1 cell of Pd₂₀Te₇(11-20) on 6 of ZrS(001), with [1-10-1] along [120], in 77.4 Å² and 126 atoms; the film is strained by +4.8% and −4.3% in the plane and +0.1% along its normal", "values": {"work_of_separation_J_per_m2": 1.12, "shortest_distance_across_A": 2.36, "contact_potential_eV": 1.41}, "standard_errors": {}, "definitions": {"work_of_separation_J_per_m2": "The energy to part the interface into two relaxed slabs, with the film still strained.", "shortest_distance_across_A": "The shortest distance between an atom of the substrate and one of the film.", "contact_potential_eV": "The film's work function less the substrate's, on the bare faces that join."}, "search": ["the learned potential PET-MAD, with D3's dispersion, relaxed 30 placings of 3 pairs of endings, and has a work of separation of 1.18 J/m² for this one", "ZrS ends, before relaxing and in one cell of its face, in S, Zr at 0.6 Å, Zr at 2.7 Å", "Pd₂₀Te₇ ends, before relaxing and in one cell of its face, in Pd₂Te, Pd₃ at 0.6 Å, PdTe at 0.9 Å, Pd at 1.2 Å"], "other_endings": ["in the same DFT with Pd₂₀Te₇ ending in Pd₂Te, Pd₂Te at 1.0 Å, Pd₃ at 1.4 Å, PdTe at 1.8 Å, which ranks 0.09 J/m² behind: contact potential +1.37 eV and work of separation 1.11 J/m², with a bare work function of 4.75 eV for Pd₂₀Te₇ and Pd–S nearest across (its joined cell's furthest atom, of Pd, moved 1.35 Å; less sure, for a rearranged joined cell and a slab that may have changed form)", "in the same DFT with Pd₂₀Te₇ ending in Pd₂Te, Pd₂Te at 0.7 Å, Pd₂Te at 1.6 Å, Pd₃ at 2.1 Å, which ranks 0.22 J/m² behind: contact potential +1.40 eV and work of separation 0.97 J/m², with a bare work function of 4.77 eV for Pd₂₀Te₇ and Pd–S nearest across (its joined cell's furthest atom, of Pd, moved 0.60 Å; less sure, for a rearranged bare slab and a slab that may have changed form)"], "bonding": "shortest distance across 2.36 Å (Pd–S, the film's atom first); contacts within 1.17 times their covalent radii and 0.7 Å of both atoms' shortest: Pd–S 7.8 per nm² at 2.36–2.68 Å, Pd–Zr 6.5 per nm² at 3.01–3.51 Å, Te–Zr 2.6 per nm² at 3.30–3.39 Å", "structure": {"cell_A": [[3.592, 7.184, 0.0], [-7.184, 7.184, 0.0], [0.0, 0.0, 40.96]], "symbols": "S Zr Zr S S Zr Zr S S Zr Zr S S Zr Zr S S Zr Zr S S Zr Zr S S Zr Zr S S Zr Zr S S Zr Zr S S Zr Zr S S Zr Zr S S Zr Zr S S Zr Zr S S Zr Zr S S Zr Zr S S Zr Zr S S Zr Zr S S Zr Zr S Te Pd Pd Pd Pd Te Pd Pd Te Pd Pd Pd Te Pd Pd Pd Pd Te Pd Pd Te Pd Pd Pd Te Pd Pd Te Pd Pd Pd Pd Te Pd Pd Te Pd Pd Pd Te Pd Pd Pd Pd Te Pd Pd Te Pd Pd Pd Te Pd Pd", "substrate_atoms": 72, "positions_from_the_learned_potential_A": [[-1.8, 3.58, 6.79], [-3.6, 5.38, 7.52], [-1.8, 3.58, 9.46], [-3.59, 5.38, 10.17], [-1.8, 3.59, 12.49], [-3.59, 5.39, 13.11], [-1.8, 3.59, 15.18], [-3.59, 5.39, 15.8], [-1.81, 3.56, 18.13], [-3.59, 5.38, 18.73], [-1.82, 3.62, 20.85], [-3.6, 5.52, 21.3], [-1.8, 7.17, 6.79], [-3.6, 8.97, 7.52], [-1.8, 7.17, 9.46], [-3.59, 8.97, 10.17], [-1.8, 7.18, 12.49], [-3.59, 8.98, 13.11], [-1.8, 7.18, 15.18], [-3.59, 8.98, 15.8], [-1.81, 7.21, 18.18], [-3.59, 9.03, 18.62], [-1.72, 7.25, 20.89], [-3.55, 8.97, 21.21], [-1.8, 10.77, 6.79], [-3.6, 12.56, 7.52], [-1.8, 10.77, 9.46], [-3.59, 12.56, 10.17], [-1.8, 10.78, 12.49], [-3.59, 12.57, 13.11], [-1.8, 10.78, 15.18], [-3.59, 12.57, 15.8], [-1.74, 10.77, 18.08], [-3.55, 12.55, 18.54], [-1.78, 10.8, 20.77], [-3.66, 12.63, 21.05], [-5.39, 7.17, 6.79], [-0.01, 1.79, 7.52], [-5.39, 7.17, 9.46], [0.0, 1.79, 10.17], [-5.39, 7.18, 12.49], [-0.0, 1.8, 13.11], [-5.39, 7.18, 15.18], [-0.0, 1.8, 15.8], [-5.38, 7.21, 18.15], [0.01, 1.82, 18.81], [-5.46, 7.26, 20.84], [-0.01, 1.91, 21.48], [1.79, 3.58, 6.79], [-0.01, 5.38, 7.52], [-5.39, 10.77, 9.46], [0.0, 5.38, 10.17], [1.8, 3.59, 12.49], [0.0, 5.39, 13.11], [1.8, 3.59, 15.18], [0.0, 5.39, 15.8], [1.77, 3.59, 18.09], [-0.04, 5.38, 18.55], [-5.37, 10.77, 20.77], [0.07, 5.44, 21.05], [1.79, 7.17, 6.79], [-0.01, 8.97, 7.52], [1.8, 7.17, 9.46], [0.0, 8.97, 10.17], [1.8, 7.18, 12.49], [0.0, 8.98, 13.11], [1.8, 7.18, 15.18], [0.0, 8.98, 15.8], [1.8, 7.21, 18.18], [0.01, 8.99, 18.8], [1.79, 7.35, 20.92], [-0.02, 9.07, 21.53], [-2.06, 2.22, 34.17], [0.04, 3.71, 33.78], [-1.03, 9.16, 33.7], [1.04, 7.13, 32.99], [-4.08, 6.96, 33.13], [-1.5, 6.43, 33.57], [-3.3, 14.02, 32.44], [-4.73, 11.62, 32.47], [-1.99, 11.63, 32.81], [-2.94, 4.16, 32.37], [-3.05, 9.31, 31.83], [-0.2, 5.07, 31.57], [-5.59, 9.13, 32.52], [-1.04, 2.01, 31.61], [-0.26, 8.9, 31.23], [-4.83, 5.98, 30.74], [-2.26, 6.77, 31.0], [1.98, 6.3, 30.64], [-3.31, 11.4, 30.03], [1.21, 3.12, 30.05], [-1.47, 3.74, 29.68], [-6.83, 7.72, 29.47], [-0.39, 10.94, 29.39], [-4.11, 8.44, 29.29], [-1.5, 8.31, 29.09], [1.22, 8.4, 28.93], [-0.05, 5.8, 28.86], [-5.47, 5.75, 28.22], [-2.84, 6.06, 28.12], [2.57, 5.76, 28.0], [-2.31, 10.26, 27.52], [-0.43, 2.63, 27.51], [-5.03, 10.31, 27.58], [0.41, 10.23, 26.73], [-0.95, 7.57, 26.56], [1.68, 7.88, 26.17], [-6.57, 7.28, 26.34], [0.59, 5.16, 26.2], [-3.9, 8.18, 26.44], [-1.92, 5.14, 25.62], [-4.56, 5.37, 25.66], [-3.7, 11.68, 25.6], [-1.48, 2.71, 24.41], [1.15, 2.56, 25.15], [-1.63, 9.82, 24.88], [0.12, 7.95, 23.64], [-2.57, 7.35, 24.13], [-5.22, 7.5, 24.02], [-3.6, 4.05, 23.23], [2.76, 7.15, 23.75], [-1.02, 5.29, 23.16], [1.64, 4.72, 23.69], [-2.53, 12.36, 23.14], [-3.79, 9.86, 23.34]], "relaxed_positions_A": [[-1.8, 3.58, 6.79], [-3.6, 5.38, 7.52], [-1.8, 3.58, 9.46], [-3.59, 5.38, 10.17], [-1.8, 3.59, 12.49], [-3.59, 5.39, 13.11], [-1.8, 3.59, 15.18], [-3.59, 5.39, 15.8], [-1.8, 3.59, 18.09], [-3.6, 5.4, 18.68], [-1.81, 3.55, 20.81], [-3.58, 5.47, 21.3], [-1.8, 7.17, 6.79], [-3.6, 8.97, 7.52], [-1.8, 7.17, 9.46], [-3.59, 8.97, 10.17], [-1.8, 7.18, 12.49], [-3.59, 8.98, 13.11], [-1.8, 7.18, 15.18], [-3.59, 8.98, 15.8], [-1.79, 7.18, 18.11], [-3.6, 9.0, 18.64], [-1.72, 7.23, 20.82], [-3.59, 8.94, 21.27], [-1.8, 10.77, 6.79], [-3.6, 12.56, 7.52], [-1.8, 10.77, 9.46], [-3.59, 12.56, 10.17], [-1.8, 10.78, 12.49], [-3.59, 12.57, 13.11], [-1.8, 10.78, 15.18], [-3.59, 12.57, 15.8], [-1.76, 10.76, 18.07], [-3.55, 12.56, 18.59], [-1.77, 10.74, 20.76], [-3.62, 12.59, 21.17], [-5.39, 7.17, 6.79], [-0.01, 1.79, 7.52], [-5.39, 7.17, 9.46], [0.0, 1.79, 10.17], [-5.39, 7.18, 12.49], [0.0, 1.8, 13.11], [-5.39, 7.18, 15.18], [0.0, 1.8, 15.8], [-5.37, 7.2, 18.05], [0.04, 1.81, 18.7], [-5.44, 7.18, 20.73], [0.03, 1.84, 21.4], [1.79, 3.58, 6.79], [-0.01, 5.38, 7.52], [-5.39, 10.77, 9.46], [0.0, 5.38, 10.17], [1.8, 3.59, 12.49], [0.0, 5.39, 13.11], [1.8, 3.59, 15.18], [0.0, 5.39, 15.8], [1.8, 3.6, 18.04], [0.0, 5.37, 18.62], [-5.38, 10.8, 20.73], [0.04, 5.41, 21.17], [1.79, 7.17, 6.79], [-0.01, 8.97, 7.52], [1.8, 7.17, 9.46], [0.0, 8.97, 10.17], [1.8, 7.18, 12.49], [0.0, 8.98, 13.11], [1.8, 7.18, 15.18], [0.0, 8.98, 15.8], [1.81, 7.2, 18.1], [-0.0, 8.97, 18.73], [1.79, 7.27, 20.85], [0.0, 9.0, 21.54], [-2.15, 2.2, 34.25], [-0.04, 3.68, 33.86], [-1.12, 9.14, 33.78], [0.95, 7.1, 33.08], [-4.17, 6.93, 33.21], [-1.58, 6.4, 33.65], [-3.39, 14.0, 32.53], [-4.81, 11.59, 32.55], [-2.08, 11.61, 32.89], [-3.03, 4.14, 32.46], [-3.13, 9.29, 31.92], [-0.28, 5.04, 31.66], [-5.67, 9.1, 32.6], [-1.12, 1.99, 31.69], [-0.35, 8.87, 31.32], [-4.91, 5.96, 30.82], [-2.35, 6.74, 31.08], [1.89, 6.27, 30.72], [-3.4, 11.38, 30.12], [1.13, 3.09, 30.13], [-1.56, 3.72, 29.77], [-6.91, 7.69, 29.56], [-0.48, 10.91, 29.47], [-4.19, 8.41, 29.37], [-1.59, 8.28, 29.18], [1.14, 8.37, 29.02], [-0.14, 5.77, 28.95], [-5.56, 5.72, 28.31], [-2.93, 6.01, 28.23], [2.5, 5.79, 28.07], [-2.36, 10.22, 27.56], [-0.45, 2.58, 27.63], [-5.06, 10.33, 27.7], [0.35, 10.17, 26.84], [-1.03, 7.5, 26.68], [1.6, 7.8, 26.26], [-6.58, 7.32, 26.44], [0.51, 5.08, 26.32], [-3.91, 8.12, 26.55], [-1.99, 5.11, 25.68], [-4.61, 5.34, 25.77], [-3.75, 11.72, 25.69], [-1.48, 2.67, 24.63], [1.18, 2.57, 25.23], [-1.64, 9.85, 24.93], [0.11, 8.01, 23.75], [-2.58, 7.36, 24.22], [-5.24, 7.49, 24.1], [-3.58, 3.92, 23.21], [2.78, 7.16, 23.82], [-1.05, 5.24, 23.26], [1.62, 4.75, 23.82], [-2.5, 12.29, 23.26], [-3.83, 9.87, 23.43]], "largest_force_eV_per_A": 0.039}, "notes_on_the_results": {"warnings": ["Alone, the slab of Pd₂₀Te₇ has rearranged, moving an atom of Te by 2.1 Å. Its bare levels are that slab's, and the work is measured against it.", "In the joined cell, through much of the slab of Pd₂₀Te₇, some distances between neighbours have changed by about 0.5 Å beyond any strain, so it may no longer have the structure that is named."]}, "run_times": ["structure search with the learned potential PET-MAD and D3 (126 atoms): 250 s on 16 vCPUs (AMD EPYC).", "r²SCAN+rVV10 relaxation of a slab in our DFT code, 7 runs (54 to 126 atoms): 90 to 534 s each on 16 vCPUs (Intel Xeon).", "r²SCAN+rVV10 single point of a slab in our DFT code, 7 runs (54 to 126 atoms): 62 to 375 s each on 16 vCPUs (Intel Xeon)."]}